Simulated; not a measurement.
{"reaction": "[Ce(H₂O)₈]³⁺ + C₄H₂O₄²⁻ ⇌ [Ce(C₄H₂O₄)(H₂O)₈]⁺", "what": "Binding of C₄H₂O₄²⁻, to give Ce(III) with 1 × maleate, at a net charge of +1", "ligand": {"name": "maleate", "as_a_neutral_molecule": "C₄H₄O₄", "SMILES_without_its_movable_protons,_and_with_its_donors_numbered": "[O-:1]C(=[O:2])/C=C\\C([O-:3])=[O:4]"}, "about": "An equilibrium in water at 25 °C and infinite dilution, of the sort that decides what wet etches, cleans and polishes dissolve and keep in solution. A complex here has one central atom, and is given in its lowest form found, with whatever number of bound waters that has. Ions and ligands are crossed to fill series, so many of these species would really precipitate, polymerise or react further, or form too slowly to be seen, and none of that is considered.", "series": ["Binding of C₄H₂O₄²⁻, to give M(III) with 1 × maleate, at a net charge of +1", "Binding of L, with a charge of −2, to give Ce(III) with 1 × L, at a net charge of +1", "Binding of C₄H₂O₄²⁻, to give Ce(III) with n × maleate, at a net charge of +3 − 2n"], "method": {"solvent": "There are two models of the water, both inside a continuum. The fuller one gives each solute 12 explicit outer waters, beyond any that are bound to its centre. The other has no outer waters. The continuum has no hydrogen bonds, and hydrates small or highly charged ions too weakly, so without outer waters a reaction that neutralises charge is often too favourable by many powers of ten.", "structures": "The learned potential OrbMol-v2, with a cheap continuum and corrections from DFT, searched the number of bound waters, the donors, the protons' places, the shape and the conformation. The lowest forms were then relaxed in B3LYP-D4 by PySCF, in C-PCM water with SMD's radii, with def2-SVP on H to F, def2-TZVP on heavier atoms (less the main groups' f functions), and diffuse functions on N, chalcogens and halogens. They were ranked by their free energy in ωB97M-V, the main method, less 8 kJ/mol for each bound water, which is our estimate of its gain from outer waters. The lowest was given outer waters, as were any close second and any likely form with one or two more bound waters, which may last only among outer ones. The lowest of those was then taken, by that method and the potential's vibrations, or by DFT's own where those were in doubt. It's used in every method. The model with no outer waters uses the form from which that cluster was begun, which needn't be its own lowest. Except under its clusters, a species is described below as it is with no outer waters.", "outer_waters": "The learned potential searched about 250 arrangements of the outer waters on that form, and B3LYP-D4 relaxed the whole of the likeliest cluster in which the solute keeps its protons and ligands. Its vibrations are from one-sided differences of DFT's forces, less the potential's estimate of their anharmonic error. A solute X has the chemical potential of X(H₂O)₁₂, less that of (H₂O)₁₂ at a twelfth of the liquid's concentration. One minimum so stands for the liquid's many arrangements. Bound waters may come off as it relaxes, which leaves more than 12 outer ones, and those further ones are subtracted at water's own chemical potential. The solute's conformation isn't searched again among the waters, so it may keep an inner hydrogen bond that they would really open. A free ligand, or an ion with only water's ligands, usually has the mean of two or three independent searches. Any CCSD(T) value with outer waters is ωB97M-V's, plus what CCSD(T) changes in the reaction without them, in which each proton is for this counted as H₃O⁺ less H₂O. There is none if a species has another form among the waters.", "free_energies": "All methods share the terms for nuclear motion: a rigid rotor with B3LYP-D4's unscaled harmonic vibrations, from differences of its forces, with Grimme's free-rotor entropy for modes under about 100 cm⁻¹. Small imaginary wavenumbers, which waters' nearly free turns often give, count as real. The terms include the spin's multiplicity and the symmetry number, which for a complex and its clusters is that of its donors on the nearest ideal polyhedron, halved if it's chiral and its ligand isn't. A linear complex has the whole molecule's, if that is larger. Other forms, conformers and orbital degeneracy aren't counted. Solutes are at 1 mol/L, and water is the pure liquid.", "stand_ins": "So it searched again, with a closed-shell element standing in for the centre, for the forms and outer waters of [Ce(H₂O)₈]³⁺, and for the forms and outer waters of [Ce(C₄H₂O₄)(H₂O)₈]⁺. DFT relaxed both results with the real element, and the second was taken if it was clearly lower or a new form.", "energies": "Final energies are single points by PySCF, in the def2-TZVPD basis with density fitting, in SMD's continuum of water at 25 °C, with SMD18's radii for Br and I and at least 2 Å for each metal. Elements past Kr have def2's scalar-relativistic core potentials, and there is no other relativity, no spin–orbit coupling and no counterpoise correction. The second continuum is C-PCM, with 1.2 times the van der Waals radii (1.32 Å for H, and at least 2.4 Å for metals) and no surface tensions. The values in a vacuum are on the same structures. There most ions with two or more negative charges don't bind their last electrons, which only the basis holds in. Ce has def2-TZVP, with no diffuse functions. Open shells are unrestricted. Several fillings of the centre's open shell were tried where its levels lie close. ", "water": "With outer waters, a water molecule's chemical potential is the step from (H₂O)₁₂ to (H₂O)₁₃, by the means of about 16 searches of each. Without them, it's that of one molecule in the continuum, at 55.34 mol/L.", "properties": "Charges, spins and Wiberg's bond orders are of ωB97M-V's orbitals in SMD, in intrinsic atomic orbitals that are built on the free atoms' Hartree–Fock orbitals. The frontier levels are that calculation's too, where the lowest empty one is often a diffuse state, and the dipole is about the centre of mass.", "tests": "Of 464 species that were searched again with twice the starts, 13 came out over 14 kJ/mol lower with outer waters, which is 2.5 powers of ten in a constant, and 13 as much higher. The largest fall was 25 kJ/mol. Of 925 searches of outer waters on ions that had several, 1 ended over 25 kJ/mol above their middle one, or the lower of two. Such a stray is left out, but wouldn't be noticed in a complex with a ligand, which nearly always has only one. In 189 reactions with no outer waters, ωB97M-V/def2-QZVPPD was 2.9 kJ/mol from the main method on average (4.2% of their free energies' mean size). In 189 reactions with no outer waters, ωB97M-V by Psi4 was 0.9 kJ/mol from the main method on average (1.3% of their free energies' mean size).", "runs": "The runs below include those on rival forms, whose warnings needn't apply to the forms that are used."}, "results": [{"model": "with 12 outer waters", "equation": "[Ce(H₂O)₈]³⁺ + C₄H₂O₄²⁻ ⇌ [Ce(C₄H₂O₄)(H₂O)₈]⁺", "known_error": "Against 553 binding constants that were measured, or follow from measured constants, ωB97M-V's values with 12 outer waters were 2.5 powers of ten off on average (50% of their mean size), with a mean error of +1.8. The other methods' average misses were: PBE0-D3(BJ) 3.3, r²SCAN-D4 2.9, CCSD(T) 2.5 (on 131). Between like-charged cases that differ only in the ion or the ligand, the 2741 changes were off by 67% of their measured mean size, and 92% of the 1754 of a power of ten or more had the right sign. Within one oxidation state, the 2708 changes were off by 67% of their measured mean size, and 92% of the 1736 of a power of ten or more had the right sign. The check of ωB97M-V, whose marks were 2 powers of ten, 50% and 85%, was missed. For the 172 with a ligand that we class, like this one, as binding by two donors, the mean error was +2.3, with a standard deviation of 1.8. For the 22 with this case's charges, the mean error was +1.6, with a standard deviation of 1.7. For the 12 with this ion, the mean error was +1.8, with a standard deviation of 2.0. For the 2 with this ligand, the mean error was +2.3.", "scatter": "Independent searches of one solute's outer waters scatter by about 6 kJ/mol, which here is a standard deviation of about 1.4 in the value.", "log₁₀ K of binding": {"ωB97M-V": 4.6, "PBE0-D3(BJ)": 3.3, "r²SCAN-D4": 4.4}, "agreement": "The 3 methods agree in sign, and span 1.3, or 28% of ωB97M-V's value. They share the structures and the model of the water, whose errors aren't in that spread."}, {"model": "with no outer waters", "equation": "[Ce(H₂O)₈]³⁺ + C₄H₂O₄²⁻ ⇌ [Ce(C₄H₂O₄)(H₂O)₈]⁺", "known_error": "Against 553 binding constants that were measured, or follow from measured constants, ωB97M-V's values with no outer waters were 9.3 powers of ten off on average (185% of their mean size), with a mean error of +9.3. The other methods' average misses were: PBE0-D3(BJ) 10.0, r²SCAN-D4 10.1, LC-ωPBE-D3(BJ) 10.4, CCSD(T) 9.1 (on 188). Between like-charged cases that differ only in the ion or the ligand, the 2741 changes were off by 121% of their measured mean size, and 93% of the 1754 of a power of ten or more had the right sign. Within one oxidation state, the 2708 changes were off by 120% of their measured mean size, and 93% of the 1736 of a power of ten or more had the right sign. The check of ωB97M-V, whose marks were 2 powers of ten, 50% and 85%, was missed. For the 172 with a ligand that we class, like this one, as binding by two donors, the mean error was +9.8, with a standard deviation of 4.6. For the 22 with this case's charges, the mean error was +14.4, with a standard deviation of 6.3. For the 12 with this ion, the mean error was +8.8, with a standard deviation of 4.4. For the 2 with this ligand, the mean error was +9.7.", "log₁₀ K of binding": {"ωB97M-V": 11.1, "PBE0-D3(BJ)": 11.0, "r²SCAN-D4": 12.9, "LC-ωPBE-D3(BJ)": 9.6}, "agreement": "The 4 methods agree in sign, and span 3.3, or 30% of ωB97M-V's value. They share the structures and the model of the water, whose errors aren't in that spread.", "in_another_continuum": {"ωB97M-V in C-PCM": 24.4}}], "free_energy's_parts_kJ_per_mol": {"ωB97M-V energy in a vacuum": -2260.8, "ωB97M-V SMD solvation": 2120.9, "B3LYP-D4 nuclear motion, with spin and symmetry": 76.6, "total with no outer waters": -63.3, "ωB97M-V change to the model with outer waters": 37.0, "total with 12 outer waters": -26.3}, "species": [{"species": "[Ce(H₂O)₈]³⁺", "spin": "doublet", "spins_tried": ["doublet"], "ωB97M-V_⟨S²⟩": 0.75, "coordination_number": 8, "shape": "square antiprismatic", "bonds_to_the_centre": [{"donor": "H₂O", "B3LYP-D4_lengths_Å": [2.553, 2.557, 2.558, 2.562, 2.57, 2.571, 2.587, 2.587], "ωB97M-V_bond_orders": [0.32, 0.32, 0.32, 0.32, 0.31, 0.31, 0.3, 0.3]}], "ωB97M-V_charges_e": {"Ce": 1.59, "H₂O, on average": 0.18}, "ωB97M-V_spin_on_the_centre": 1.0, "most_positive_proton": {"on": "O", "ωB97M-V_charge_e": 0.432, "B3LYP-D4_bond_length_Å": 0.971}, "ωB97M-V_levels_eV": {"highest filled": -9.406, "lowest empty": 0.148}, "ωB97M-V_dipole_D": 0.64, "ωB97M-V_SMD_solvation_energy_kJ_per_mol": -1853.2, "B3LYP-D4_zero_point_energy_kJ_per_mol": 493.0, "symmetry_number": 8, "searched": {"relaxations by the learned potential": 528, "constitutions ranked by DFT": 22, "forms that DFT began to relax": 13}, "other_forms": [{"form": "[Ce(H₂O)₉]³⁺", "spin": "doublet", "shape": "tricapped trigonal prismatic", "donors": {"H₂O": 9}, "free_energy_above_it_with_no_outer_waters_kJ_per_mol": {"ωB97M-V": -2.5, "PBE0-D3(BJ)": 3.0, "r²SCAN-D4": -5.6, "LC-ωPBE-D3(BJ)": 4.5}}, {"form": "[Ce(H₂O)₇]³⁺", "spin": "doublet", "shape": "capped octahedral", "donors": {"H₂O": 7}, "free_energy_above_it_with_no_outer_waters_kJ_per_mol": {"ωB97M-V": 10.2, "PBE0-D3(BJ)": 6.1, "r²SCAN-D4": 14.4, "LC-ωPBE-D3(BJ)": 4.2}}], "forms_compared_with_outer_waters": {"about": "Each is from its own search, and as DFT left it. ", "forms": [{"form": "[Ce(H₂O)₈]³⁺", "spin": "doublet", "shape": "square antiprismatic", "donors": {"H₂O": 8}}, {"form": "[Ce(H₂O)₉]³⁺", "spin": "doublet", "shape": "capped square antiprismatic", "donors": {"H₂O": 9}}]}, "its_clusters_with_outer_waters": [{"hydrogen_bonds_given_to_the_outer_waters": 15, "hydrogen_bonds_taken_from_them": 6, "ωB97M-V_charge_on_them_e": 0.63, "B3LYP-D4_bonds_to_the_centre_Å": {"H₂O": [2.527, 2.54, 2.597, 2.598, 2.6, 2.601, 2.615, 2.618]}, "ωB97M-V_chemical_potential_less_that_with_no_outer_waters_kJ_per_mol": -4.1}, {"hydrogen_bonds_given_to_the_outer_waters": 15, "hydrogen_bonds_taken_from_them": 2, "ωB97M-V_charge_on_them_e": 0.85, "B3LYP-D4_bonds_to_the_centre_Å": {"H₂O": [2.527, 2.531, 2.538, 2.554, 2.568, 2.568, 2.625, 2.665]}, "ωB97M-V_chemical_potential_less_that_with_no_outer_waters_kJ_per_mol": -20.2}]}, {"species": "C₄H₂O₄²⁻", "spin": "singlet", "ωB97M-V_most_negative_donor's_charge_e": -0.79, "ωB97M-V_levels_eV": {"highest filled": -9.112, "lowest empty": 1.179}, "ωB97M-V_dipole_D": 7.71, "ωB97M-V_SMD_solvation_energy_kJ_per_mol": -893.0, "B3LYP-D4_zero_point_energy_kJ_per_mol": 148.7, "symmetry_number": 1, "searched": {"relaxations by the learned potential": 176, "constitutions ranked by DFT": 1, "forms that DFT began to relax": 2}, "its_clusters_with_outer_waters": [{"hydrogen_bonds_given_to_the_outer_waters": 0, "hydrogen_bonds_taken_from_them": 9, "ωB97M-V_charge_on_them_e": -0.61, "ωB97M-V_chemical_potential_less_that_with_no_outer_waters_kJ_per_mol": -40.2}, {"hydrogen_bonds_given_to_the_outer_waters": 0, "hydrogen_bonds_taken_from_them": 8, "ωB97M-V_charge_on_them_e": -0.58, "ωB97M-V_chemical_potential_less_that_with_no_outer_waters_kJ_per_mol": -35.7}, {"hydrogen_bonds_given_to_the_outer_waters": 0, "hydrogen_bonds_taken_from_them": 9, "ωB97M-V_charge_on_them_e": -0.61, "ωB97M-V_chemical_potential_less_that_with_no_outer_waters_kJ_per_mol": -31.8}]}, {"species": "[Ce(C₄H₂O₄)(H₂O)₈]⁺", "spin": "doublet", "spins_tried": ["doublet"], "ωB97M-V_⟨S²⟩": 0.75, "coordination_number": 9, "shape": "capped square antiprismatic", "bonds_to_the_centre": [{"donor": "carboxyl O of C₄H₂O₄", "B3LYP-D4_lengths_Å": [2.446], "ωB97M-V_bond_orders": [0.43]}, {"donor": "H₂O", "B3LYP-D4_lengths_Å": [2.578, 2.59, 2.61, 2.616, 2.625, 2.628, 2.639, 2.683], "ωB97M-V_bond_orders": [0.31, 0.31, 0.3, 0.28, 0.28, 0.27, 0.27, 0.25]}], "ωB97M-V_charges_e": {"Ce": 1.45, "C₄H₂O₄": -1.46, "H₂O, on average": 0.13}, "ωB97M-V_spin_on_the_centre": 1.01, "most_positive_proton": {"on": "O", "ωB97M-V_charge_e": 0.426, "B3LYP-D4_bond_length_Å": 0.97}, "ωB97M-V_levels_eV": {"highest filled": -8.933, "lowest empty": 0.314}, "ωB97M-V_dipole_D": 33.77, "ωB97M-V_SMD_solvation_energy_kJ_per_mol": -625.3, "B3LYP-D4_zero_point_energy_kJ_per_mol": 659.6, "symmetry_number": 1, "searched": {"relaxations by the learned potential": 840, "constitutions ranked by DFT": 114, "forms that DFT began to relax": 26}, "other_forms": [{"form": "[Ce(C₄H₂O₄)(H₂O)₆]⁺", "spin": "doublet", "shape": "square antiprismatic", "donors": {"carboxyl O of C₄H₂O₄": 2, "H₂O": 6}, "free_energy_above_it_with_no_outer_waters_kJ_per_mol": {"ωB97M-V": -17.4, "PBE0-D3(BJ)": -17.1, "r²SCAN-D4": -10.8, "LC-ωPBE-D3(BJ)": -24.0}}, {"form": "[Ce(C₄H₂O₄)(H₂O)₇]⁺", "spin": "doublet", "shape": "dodecahedral", "donors": {"carboxyl O of C₄H₂O₄": 1, "H₂O": 7}, "free_energy_above_it_with_no_outer_waters_kJ_per_mol": {"ωB97M-V": -6.8, "PBE0-D3(BJ)": -11.0, "r²SCAN-D4": -5.0, "LC-ωPBE-D3(BJ)": -12.2}}], "B3LYP-D4_harmonic_wavenumbers_cm⁻¹": "33 44 48 56 66 74 84 88 93 97 98 105 109 111 116 121 127 130 137 142 158 169 172 180 186 200 200 205 215 219 229 243 251 253 267 277 282 294 304 313 317 322 327 345 354 392 405 409 411 433 467 504 515 533 548 622 682 759 765 846 857 880 903 951 1000 1011 1183 1326 1427 1443 1542 1559 1565 1566 1568 1569 1578 1593 1604 1610 1699 3130 3156 3188 3216 3288 3745 3758 3761 3761 3762 3806 3810 3810 3831 3838 3840 3840 3841", "B3LYP-D4_atoms_Å": "Ce 0.000 0.000 0.000; O 0.112 2.407 0.418; C -0.778 3.318 0.329; O -1.510 3.478 -0.687; C -0.987 4.237 1.484; C -0.361 4.146 2.669; C 0.715 3.166 3.061; O 0.356 2.000 3.432; O 1.892 3.583 3.055; H -1.729 5.024 1.328; H -0.605 4.875 3.451; O -2.456 -0.933 -0.248; O 1.853 1.002 -1.550; O -1.471 0.632 2.036; O 2.082 -1.680 -0.201; O -0.223 -2.208 1.407; O -1.233 1.169 -1.981; O -0.094 -1.605 -2.075; O 1.716 0.255 1.907; H -1.761 -0.121 2.573; H 2.146 0.424 -2.272; H -2.514 -1.758 -0.756; H 1.318 0.857 2.590; H -0.234 -2.545 -1.875; H 2.287 -1.926 -1.117; H 0.513 -2.769 1.112; H 1.600 1.836 -1.977; H -0.790 -1.375 -2.711; H -1.393 2.085 -1.611; H -2.918 -1.115 0.586; H 2.909 -1.320 0.156; H -1.027 -2.724 1.237; H -2.112 0.776 -2.092; H 1.936 -0.566 2.372; H -0.897 1.188 2.630", "forms_compared_with_outer_waters": {"about": "Each is from its own search, and as DFT left it. Their free energies are by ωB97M-V and the learned potential's vibrations, and are unsure by about 10 kJ/mol. ", "forms": [{"form": "[Ce(C₄H₂O₄)(H₂O)₈]⁺", "spin": "doublet", "shape": "capped square antiprismatic", "donors": {"carboxyl O of C₄H₂O₄": 1, "H₂O": 8}, "free_energy_kJ_per_mol": 0}, {"form": "[Ce(C₄H₂O₄)(H₂O)₆]⁺", "spin": "doublet", "shape": "dodecahedral", "donors": {"carboxyl O of C₄H₂O₄": 2, "H₂O": 6}, "free_energy_kJ_per_mol": 2}]}, "its_clusters_with_outer_waters": [{"hydrogen_bonds_given_to_the_outer_waters": 10, "hydrogen_bonds_taken_from_them": 6, "ωB97M-V_charge_on_them_e": 0.2, "B3LYP-D4_bonds_to_the_centre_Å": {"carboxyl O of C₄H₂O₄": [2.456], "H₂O": [2.529, 2.601, 2.626, 2.635, 2.659, 2.67, 2.675, 2.678]}, "ωB97M-V_chemical_potential_less_that_with_no_outer_waters_kJ_per_mol": -11.1}], "the_first_cluster's_B3LYP-D4_atoms_Å": "Ce 0.000 0.000 0.000; O 0.603 2.350 0.380; C -0.005 3.469 0.366; O -0.948 3.748 -0.426; C 0.401 4.514 1.350; C 1.280 4.319 2.345; C 2.043 3.053 2.624; O 1.453 2.143 3.296; O 3.230 2.999 2.228; H -0.086 5.486 1.239; H 1.509 5.145 3.029; O -2.392 -1.079 0.536; O 1.048 0.984 -2.249; O -0.977 0.909 2.318; O 2.232 -1.125 -0.907; O 0.182 -2.407 1.055; O -1.833 1.405 -1.250; O -0.583 -1.580 -1.982; O 1.777 -0.076 1.799; H -1.005 0.095 2.875; H 1.739 0.311 -2.370; H -2.505 -1.933 0.049; H 1.728 0.711 2.390; H -1.286 -2.235 -1.772; H 2.080 -2.041 -1.183; H 1.102 -2.704 1.260; H 0.410 0.852 -2.982; H -0.910 -1.050 -2.738; H -1.558 2.344 -1.029; H -2.428 -1.308 1.478; H 3.019 -1.154 -0.310; H -0.296 -3.227 0.800; H -2.751 1.298 -0.915; H 1.878 -0.831 2.399; H -0.259 1.459 2.700; O 1.835 -5.540 0.604; H 2.298 -5.603 -0.245; H 2.211 -4.741 1.045; O -4.242 0.822 -0.047; H -3.751 -0.002 0.189; H -5.059 0.541 -0.487; O 2.700 -3.230 1.853; H 3.365 -2.612 1.472; H 2.530 -2.894 2.765; O -1.255 0.481 -3.710; H -1.659 0.938 -2.930; H -1.749 0.758 -4.495; O -3.350 2.386 2.154; H -2.511 1.883 2.249; H -3.799 1.941 1.408; O -0.810 -4.956 0.473; H 0.141 -5.247 0.460; H -1.199 -5.366 1.260; O 4.757 0.722 2.611; H 4.229 1.532 2.399; H 4.363 0.445 3.463; O 4.387 -1.284 0.795; H 4.526 -0.541 1.443; H 5.262 -1.495 0.437; O -2.441 -3.333 -0.981; H -1.925 -4.049 -0.542; H -3.216 -3.748 -1.388; O -0.733 -1.565 3.504; H -0.489 -1.960 2.629; H -1.465 -2.101 3.845; O 1.954 -2.021 4.214; H 0.986 -1.873 4.150; H 2.330 -1.169 4.535; O 3.006 0.451 4.859; H 2.451 1.124 4.394; H 3.124 0.778 5.763"}], "run_times": ["a search by a learned potential (OrbMol-v2, with a cheap continuum), with single points by B3LYP-D4 in C-PCM water in PySCF, 3 runs (3 to 31 atoms): 18 to 640 s each on 8 vCPUs (AMD EPYC).", "relaxation of the likeliest forms by B3LYP-D4 in C-PCM water, in PySCF, 7 runs (28 to 35 atoms): 551 to 8,545 s each on 16 vCPUs (AMD EPYC, Intel Xeon).", "a search by a learned potential (OrbMol-v2, with a cheap continuum), with single points and forces by B3LYP-D4 in C-PCM water in PySCF (31 atoms): 680 s on 8 vCPUs (AMD EPYC).", "a search by a learned potential (OrbMol-v2, with a cheap continuum and a closed-shell stand-in for the centre), with single points by B3LYP-D4 in C-PCM water in PySCF (28 atoms): 506 s on 8 vCPUs (AMD EPYC).", "a search by a learned potential (OrbMol-v2, with a cheap continuum and a closed-shell stand-in for the centre), with single points and forces by B3LYP-D4 in C-PCM water in PySCF (28 atoms): 740 s on 8 vCPUs (AMD EPYC).", "relaxation of the likeliest forms by B3LYP-D4 in C-PCM water, in PySCF (19 atoms): 372 s on 8 vCPUs (AMD EPYC).", "relaxation of the likeliest forms by B3LYP-D4 in C-PCM water, in PySCF, 2 runs (3 to 10 atoms): 17 to 430 s each on 4 vCPUs (AMD EPYC).", "vibrations by B3LYP-D4 in C-PCM water, in PySCF, 2 runs (3 to 10 atoms): 5 to 171 s each on 4 vCPUs (AMD EPYC, Intel Xeon).", "def2-TZVPD single points in PySCF, in four functionals in SMD water, and in ωB97M-V also in C-PCM and a vacuum, 5 runs (3 to 25 atoms): 11 to 1,155 s each on 4 vCPUs (AMD EPYC, Intel Xeon).", "def2-TZVPD single points in PySCF, in four functionals in SMD water, and in ωB97M-V also in C-PCM and a vacuum, 11 runs (23 to 32 atoms): 699 to 2,443 s each on 8 vCPUs (AMD EPYC, Intel Xeon).", "vibrations by B3LYP-D4 in C-PCM water, in PySCF, 7 runs (28 to 35 atoms): 1,016 to 2,220 s each on 32 vCPUs (AMD EPYC, Intel Xeon).", "vibrations by B3LYP-D4 in C-PCM water, in PySCF, 2 runs (22 to 25 atoms): 736 to 1,107 s each on 16 vCPUs (AMD EPYC).", "a search of outer waters by a learned potential (OrbMol-v2, with a cheap continuum), 9 runs (46 to 71 atoms): 555 to 1,706 s each on 32 vCPUs (AMD EPYC, Intel Xeon).", "relaxation with outer waters by B3LYP-D4 in C-PCM water, in PySCF, 12 runs (61 to 71 atoms): 1,302 to 5,578 s each on 32 vCPUs (AMD EPYC, Intel Xeon).", "a search of outer waters by a learned potential (OrbMol-v2, with a cheap continuum), with a closed-shell stand-in for the centre, 6 runs (61 to 71 atoms): 1,569 to 2,771 s each on 32 vCPUs (AMD EPYC, Intel Xeon).", "def2-TZVPD single points in PySCF, in three functionals in SMD water, 4 runs (61 to 64 atoms): 1,321 to 1,954 s each on 32 vCPUs (AMD EPYC, Intel Xeon).", "vibrations with outer waters by B3LYP-D4 in C-PCM water, in PySCF, 22 runs (46 to 71 atoms): 1,744 to 7,180 s each on 32 vCPUs (AMD EPYC, Intel Xeon).", "relaxation with outer waters by B3LYP-D4 in C-PCM water, in PySCF, 3 runs (46 atoms): 665 to 938 s each on 16 vCPUs (AMD EPYC).", "def2-TZVPD single points in PySCF, in three functionals in SMD water, 3 runs (46 atoms): 734 to 919 s each on 16 vCPUs (AMD EPYC, Intel Xeon).", "a search by a learned potential (OrbMol-v2, with a cheap continuum), with single points by B3LYP-D4 in C-PCM water in PySCF (32 atoms): 1,082 s on 16 vCPUs (Intel Xeon).", "a search by a learned potential (OrbMol-v2, with a cheap continuum), with single points and forces by B3LYP-D4 in C-PCM water in PySCF (35 atoms): 3,263 s on 16 vCPUs (AMD EPYC).", "a search by a learned potential (OrbMol-v2, with a cheap continuum and a closed-shell stand-in for the centre), with single points by B3LYP-D4 in C-PCM water in PySCF (35 atoms): 2,193 s on 16 vCPUs (Intel Xeon).", "a search by a learned potential (OrbMol-v2, with a cheap continuum and a closed-shell stand-in for the centre), with single points and forces by B3LYP-D4 in C-PCM water in PySCF (35 atoms): 5,029 s on 16 vCPUs (AMD EPYC).", "def2-TZVPD single points in PySCF, in four functionals in SMD water, and in ωB97M-V also in C-PCM and a vacuum, 3 runs (35 atoms): 1,513 to 1,872 s each on 16 vCPUs (AMD EPYC, Intel Xeon).", "def2-TZVPD single points in PySCF, in three functionals in SMD water, 2 runs (65 to 71 atoms): 1,733 to 3,206 s each on 60 vCPUs (Intel Xeon)."]}